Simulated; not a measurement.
{"formula": "Y3RhPt2InGe2", "space_group": "Amm2", "property": "orbital make-up of the electronic states", "method": {"name": "r²SCAN, with Löwdin's projections of the states", "program": "our DFT code", "known_error": "In our tests on 61 crystals, our DFT code and VASP agreed within 0.05 eV on a centre and 1 point on a share nine times in ten, but another choice of orbitals often changes a share by 10 to 60% of itself, and typically moves a centre by 0.1 eV, or by 0.3 for an early metal's d and 0.7 for a metal's p."}, "notes": ["Our DFT code projects the states on free atoms' orbitals, made orthogonal by Löwdin's method, and our own script averages over energy, so counts and shares are approximate.", "A shell's centre is the mean energy of the middle 80% of its filled states, over all its element's atoms, and its marks are the means around their 10% and 90% points. Its count includes its share of the bonds, so a formally empty shell has one too.", "Energies are from the Fermi level, and states are counted down to −12 eV, or −17 for Y 4d, In 5s, In 5p, Ge 4s and Ge 4p. A shell may have gaps between its marks, so its centre is a mean and needn't be a level. Weight in a distant band can pull a mark far out, and the centre too.", "Densities of states are of both spins, and are converged to about 5%, except beside narrow peaks and in dips. Those at the Fermi level are averaged over about 0.1 eV, so beside a steep edge they take in its tail.", "The rest of the states lies in shells that aren't named, such as most elements' outer s, or in no orbital, as between the atoms. Most metals' empty p shells aren't projected on, so their neighbours' counts and shares take in part of that weight.", "The d shell of Y is wide enough to take in part of the neighbours' states, so its weight in the filled states and at the Fermi level can be too high.", "These states are calculated without spin–orbit coupling, which would split In 5p and Pt 5d."], "structure": {"cell": {"a": 3.749, "b": 12.821, "c": 7.468}, "sites": [["Y", "2a", 0, 0, 0], ["Y", "4d", 0, 0.2069, 0.3966], ["Rh", "2a", 0, 0, 0.623], ["Pt", "4e", 0.5, 0.1686, 0.0976], ["In", "2b", 0.5, 0, 0.3469], ["Ge", "4e", 0.5, 0.1275, 0.7233]], "relaxed_in": "r²SCAN", "starting_structure": "a calculated one from the Open Quantum Materials Database"}, "values": {"filled_shells": {"Y 4d": {"electrons_per_atom": 2.1, "centre_eV": -2.8, "lower_mark_eV": -6.5, "upper_mark_eV": -0.3}, "Rh 4d": {"electrons_per_atom": 8.4, "centre_eV": -2.59, "lower_mark_eV": -4.3, "upper_mark_eV": -1.1}, "Pt 5d": {"electrons_per_atom": 9.0, "centre_eV": -3.59, "lower_mark_eV": -4.5, "upper_mark_eV": -2.4}, "In 5s": {"electrons_per_atom": 1.1, "centre_eV": -5.99, "lower_mark_eV": -7.5, "upper_mark_eV": -2.0}, "In 5p": {"electrons_per_atom": 2.2, "centre_eV": -2.59, "lower_mark_eV": -6.1, "upper_mark_eV": -0.3}, "Ge 4s": {"electrons_per_atom": 1.4, "centre_eV": -8.84, "lower_mark_eV": -10.1, "upper_mark_eV": -4.0}, "Ge 4p": {"electrons_per_atom": 2.9, "centre_eV": -3.03, "lower_mark_eV": -5.3, "upper_mark_eV": -0.5}}, "states_at_the_fermi_level_per_eV_per_atom": 0.43, "mean_states_per_eV_per_atom_in_ranges_from_the_fermi_level": {"−1.5 to 0 eV": 0.55, "−0.3 to 0 eV": 0.62, "0 to 0.3 eV": 0.39, "0 to 1.5 eV": 0.33}, "shares_at_the_fermi_level_percent": {"Y 4d": 39, "Ge 4p": 19, "In 5p": 12, "Rh 4d": 9, "Pt 5d": 8, "Ge 4s": 1, "the rest": 12}, "states_at_the_fermi_level_per_eV_per_atom_of_its_element": {"Y 4d": 0.49, "Rh 4d": 0.35, "Pt 5d": 0.15, "In 5s": 0.013, "In 5p": 0.46, "Ge 4s": 0.016, "Ge 4p": 0.36}}, "ground_state": {"method": "r²SCAN", "program": "our DFT code", "energy_above_hull_meV_per_atom": 51, "magnetic_order": "none"}, "notes_on_the_results": {"notes": ["Within 1.5 eV of the Fermi level the density of states, per eV and atom and averaged over about 0.1 eV, is highest (0.73) at −0.25 eV. It stays above half of that from −1.83 to +0.53 eV, which reaches beyond those 1.5 eV. Within 1.5 eV of the Fermi level it is lowest (0.19) at +0.95 eV."]}, "run_times": {"this_property": ["Our DFT code, r²SCAN single point with density of states (9 atoms, 360 k-points, 1,800-point k-mesh for the density of states): 50 s on 16 vCPUs (AMD EPYC)."]}}